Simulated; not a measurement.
{"property": "adsorption energy", "adsorbate": "pyridine", "adsorbate_name": "pyridine", "adsorbate_formula": "C5H5N", "surface": "Ru(0001), with a quarter layer of O in hcp hollows (2×2)", "series": ["Adsorption of aromatic rings on Ru(0001), with a quarter layer of O in hcp hollows (2×2), changing the ring", "Adsorption of pyridine on metals with adsorbed O, changing the metal, with its usual cover of O", "Adsorption of pyridine on the metals, nitrides and oxides that meet in selective deposition, changing the surface", "Adsorption of pyridine on Ru(0001), changing how the surface is ended"], "definition": "The energy of the slab with one adsorbate, less those of the relaxed clean slab and the free adsorbate, so that a negative one means binding. It has no zero-point, thermal or spin–orbit term.", "method": "Plane-wave PAW DFT, with a dipole correction and Gaussian smearing of 0.2 eV, extrapolated to none. r²SCAN+rVV10 relaxed the slabs at a cutoff of 570 eV with a shifted 2×2 mesh, and their energies are single points with a shifted 3×3 mesh. rev-vdW-DF2 and vdW-DF2 each relaxed the lowest structure and its references again, with no search of its own (so a looser form may be lower in it) and with the slab scaled to its own lattice, at 510 eV (570 for vdW-DF2). The free adsorbate is in a box, at Γ with 0.01 eV of smearing, relaxed from a conformer that the learned potential OrbMol chose. The DFT code's cutoffs are the middle of a smooth edge, and its single points have its search for lower electronic states. The slab's runs have no spin.", "slab": "The slab was cut from the bulk crystal, with 4 atomic layers. The lowest 2 are held at the bulk's places. Its cell has 64 Ru and 4 O, and one adsorbate on one side, which is 0.99 per nm².", "search": "The learned potential PET-MAD with D3 and another learned potential proposed poses from 240 starts and 88 further moves. DFT took a few steps in 10 trials, and went on to relax 4. The search was for the whole molecule, and didn't look for its reactions, whose products may lie much lower. Starts were put in contact, so a barrier may lie between the gas and a structure here.", "known_errors": "This sort of face wasn't checked against measurements. On others r²SCAN+rVV10 mostly bound small adsorbates too strongly, with mean errors of 23% for atoms, radicals and CO on bare metals, 31% for other molecules there and 41% on bare conducting compounds. Against the RPA on its own structures, on Cu, Ru, Mo and TiN, r²SCAN+rVV10 bound molecules more strongly by 0.42 eV on average (44%, in 38 cases), and atoms and radicals by 0.45 eV (12%, in 17). rev-vdW-DF2 did so by 21% and 13%. In 70 random cases, two searches that were at least as thorough as this one differed by over 0.05 eV in five (by up to 1.2 eV, or about 50%), and in a sixth only one of them found a minimum with the molecule whole. So a lower structure is missed in a few per cent or more. In 25 cases, 1.3 to 2 times the area moved the energy by 0.02 eV on average (1%), and 0.19 at most. On ten metallic faces two more held layers moved CO's and O's energies by 0.06 eV on average (2%), and by 0.13 at most.", "adsorption_energy_eV": {"r²SCAN+rVV10": -1.59, "rev-vdW-DF2": -1.42, "vdW-DF2": -1.12}, "agreement": "The 3 functionals agree on the sign. They span 0.47 eV, or 30% of r²SCAN+rVV10's value.", "log10_of_the_desorption_rate_per_s": {"about": "Only an estimate, which takes the binding energy for the barrier. Its prefactor of 1e16 per second is assumed, and could be off by two or three powers of ten. Each 0.1 eV of error in the energy is about another, and r²SCAN+rVV10 mostly binds too strongly, so the true rate is probably higher, and may lie outside the range. A reaction may come first.", "150 °C": {"r²SCAN+rVV10": -3, "range_over_the_functionals": [-3, 3]}, "300 °C": {"r²SCAN+rVV10": 2, "range_over_the_functionals": [2, 6]}}, "in_r²SCAN+rVV10": {"geometry": {"about": "A bond here is a distance within 0.4 Å of the sum of two covalent radii, or 0.3 Å with H.", "binding": "Its N is bonded to 1 Ru of the surface.", "bonds_to_the_surface": {"adsorbate N (which had bonds to 2 C) to surface Ru": {"ang": [2.21], "bond_index_ICOBI": [0.34]}}, "height_of_its_lowest_N_over_the_outermost_O_ang": 1.09, "its_most_changed_bonds_free_and_adsorbed_ang": {"C–N": [[1.334, 1.347], [1.334, 1.347]]}, "angles_free_and_adsorbed_deg": {"at its bonded N": [[117.1], [116.6]]}, "largest_move_in_the_slab_but_for_H_ang": {"Ru": 0.11}, "shortest_distance_to_its_periodic_images_ang": 6.49}, "parts_of_the_energy_eV": {"straining_the_slab": 0.1, "straining_the_adsorbate": 0.02, "between_its_periodic_images_without_the_slab": 0.01, "joining_the_two_in_those_shapes": -1.72}, "rVV10's_term_within_the_whole_eV": -0.45, "bader_charges_e": {"net_on_the_adsorbate's_atoms": 0.09, "at_its_closest_bonds_before_and_after": {"adsorbate N (which had bonds to 2 C)": [-1.24, -1.28], "surface Ru": [-0.01, 0.15]}}, "dipole_of_the_free_adsorbate_debye": 2.27, "work_function_clean_and_covered_eV": [5.29, 3.86], "d_band_centre_of_the_clean_site_from_the_fermi_level_eV": {"Ru": -1.64}, "other_relaxed_structures": [{"binding": "Its N is bonded to 1 Ru of the surface; 1 of its H is bonded to 1 Ru of the surface; 1 of its C is bonded to 1 Ru of the surface.", "closest_bonds": ["adsorbate N (which had bonds to 2 C) to surface Ru (which had 1 O among its neighbours), 2.16 Å", "adsorbate H (which had bonds to 1 C) to surface Ru, 1.96 Å"], "energy_from_the_same_zero_eV": -1.2}], "structure": {"about": "In Å, from the slab's nearest atom, with z along the outward normal.", "cell_ang": [[10.788, 0.0, 0.0], [-5.394, 9.343, 0.0], [0.0, 0.0, 28.0]], "adsorbate": ["C 0.01 0.80 4.95", "C -1.18 0.63 4.25", "C -1.14 0.33 2.90", "N 0.00 0.20 2.21", "C 1.15 0.34 2.90", "C 1.19 0.64 4.25", "H 0.01 1.04 6.00", "H -2.14 0.74 4.73", "H -2.06 0.20 2.35", "H 2.07 0.21 2.35", "H 2.16 0.74 4.73"], "nearest_atoms_of_the_slab": ["Ru 0.00 0.00 0.00", "O -2.70 -1.59 1.12", "O 2.71 -1.59 1.11", "Ru 2.72 0.07 -0.04", "Ru -2.72 0.07 -0.04", "O 0.01 3.10 1.12", "Ru 1.44 2.29 -0.02", "Ru -1.43 2.29 -0.02", "Ru 1.28 -2.40 -0.02", "Ru -1.27 -2.41 -0.01", "Ru 3.97 2.28 -0.02", "Ru -3.96 2.27 -0.02"]}}, "as_the_other_functionals_relaxed_it": {"rev-vdW-DF2": {"lattice_longer_by_percent": 0.5, "bond_from_its_N_to_Ru_ang": 2.22}, "vdW-DF2": {"lattice_longer_by_percent": 3.6, "bond_from_its_N_to_Ru_ang": 2.34}}, "orbital_levels_from_the_vacuum_eV": {"about": "An empty level within 1.2 eV of the vacuum is left out.", "r²SCAN+rVV10": {"free_adsorbate": {"highest_filled": -6.22, "lowest_empty": -1.66}}}, "runs_below": "They are those on the slab with its adsorbate, and any that ran out of memory. The references' had like inputs, and are left out with their warnings. The first steps were stopped after six on purpose, which the DFT code can call a failure.", "run_times": ["relaxations with a learned potential, and not DFT, 2 runs (79 atoms): 2 to 25 s each on one shared H100.", "anneals by molecular dynamics, and relaxations with a learned potential, and not DFT (79 atoms): 27 s on one shared H100.", "search for poses with the learned potential PET-MAD-S 1.6.0 and D3 (79 atoms): 1,036 s on 16 vCPUs (Intel Xeon).", "r²SCAN+rVV10 first steps from several poses in the DFT code, 3 runs (79 atoms): 329 to 697 s each on 8 vCPUs (AMD EPYC).", "r²SCAN+rVV10 relaxation, 4 runs (79 atoms): 67 to 316 s each on 8 vCPUs (AMD EPYC).", "r²SCAN+rVV10 single point, 3 runs (79 atoms): 295 to 657 s each on 8 vCPUs (AMD EPYC).", "rev-vdW-DF2 relaxation (79 atoms): 523 s on 8 vCPUs (Intel Xeon).", "rev-vdW-DF2 single point (79 atoms): 82 s on 8 vCPUs (AMD EPYC).", "vdW-DF2 relaxation (79 atoms): 439 s on 8 vCPUs (AMD EPYC).", "vdW-DF2 single point (79 atoms): 94 s on 8 vCPUs (AMD EPYC)."]}